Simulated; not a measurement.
{"formula": "Hf2VSi2", "space_group": "P4/mbm", "property": "plasma frequency and Fermi velocity", "method": {"name": "r²SCAN", "program": "The DFT code and BoltzTraP2 26.3.1", "known_error": "In our tests on 28 metals, its plasma frequencies missed the measured ones by 13% in the median and were mostly too high, most of all in the magnets Fe and FeSn, at 1.7 and 2.6 times the measured."}, "notes": ["BoltzTraP2 interpolated the bands from 5373 irreducible k-points. The sums over the Fermi surface are at 300 K, without spin–orbit coupling, averaged over magnetic domains. The plasma frequency is Drude's, unscreened. All electrons are taken to have one mean free path λ, which isn't calculated. Correlations that make electrons heavier are left out.", "These are the figures of the magnetic order that is given, and can change much with that order.", "The remaining notes are on the crystal's structure and ground state.", "A non-collinear magnetic order, of which none was calculated, may be lower."], "caution": "The crystal's structure or ground state is in some doubt; see the notes after the results.", "values": {"plasma_frequency_eV": 1.89, "rms_fermi_velocity_1e5_m_per_s": 2.29, "resistivity_times_mean_free_path_1e-16_ohm_m2": 35.6, "lowest_plasma_frequency_eV": 1.84, "highest_plasma_frequency_eV": 1.91, "resistivity_times_mean_free_path_along_best_axis_1e-16_ohm_m2": 34.2, "resistivity_times_mean_free_path_along_worst_axis_1e-16_ohm_m2": 36.3}, "structure": {"cell": {"a": 6.616, "c": 3.761}, "sites": [["Hf", "4g", 0.1744, 0.6744, 0], ["V", "2b", 0, 0, 0.5], ["Si", "4h", 0.3715, 0.8715, 0.5]], "relaxed_in": "r²SCAN", "starting_structure": "a calculated one from the Alexandria database"}, "ground_state": {"method": "r²SCAN", "program": "dft", "energy_above_hull_meV_per_atom": 37, "magnetic_order": "antiferromagnetic"}, "notes_on_the_results": {"notes": ["The plasma frequency is 1.91 eV in the ab plane and 1.84 along c, with a root mean square of 1.89. On their own k-mesh, these sums have 0.43 states per eV and atom at the Fermi level.", "The resistivity times λ is 36.3 × 10⁻¹⁶ Ω m² in the ab plane and 34.2 along c, with a harmonic mean of 35.6.", "The remaining notes are on the crystal's structure and ground state.", "Only some starts reach its moments, and DFT often gives such a metal moments that the real one lacks, so this one's may not be real."]}, "run_times": {"this_property": ["r²SCAN single point with band energies, 24 runs (20 atoms, 256 k-points, spin-polarised): from 75 s (bands at 115 k-points) to 3.5 min (bands at 320 k-points) on 16 vCPUs, summing to 57 min.", "BoltzTraP2, band interpolation and Boltzmann transport, 5 runs (20 atoms, 16 bands): from 4 s (46 irreducible k-points) to 24 s (1,879 irreducible k-points) on 4 vCPUs (Intel Xeon), summing to 49 s.", "BoltzTraP2, band interpolation and Boltzmann transport (20 atoms, 16 bands, 5,373 irreducible k-points): 1.7 min on 32 vCPUs (Intel Xeon).", "Together these used 16 vCPU-hours."]}}